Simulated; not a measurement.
{"material": "amorphous Nd₀.₈Hf₀.₂O₁.₁₆N₀.₂₉ on Ge", "family": "amorphous insulators on silicon, germanium and other cubic channels", "design": {"channel": "Ge", "host": "Nd", "guest": "Hf", "share": 0.2, "nitrogen": 0.2}, "what": "one periodic stack of amorphous Nd₀.₈Hf₀.₂O₁.₁₆N₀.₂₉ and Ge(001), with two interfaces", "formula": "Hf10Nd39Ge88N17O69", "method": "A stack is periodic, with two abrupt interfaces on Ge(001), and has no native oxide, interlayer, hydrogen or fixed charge. The insulator has just enough extra anions to take the electrons of the faces' cut bonds. The insulator was melted and quenched between the faces by the learned potential PET-MAD, with every mass set to 25 u, under restraints that keep the channel whole, its back bonds free of anions, the anions apart and the film unpolarised. Then r²SCAN relaxed it for up to about eight steps at one k-point, with the channel's inner planes held, and lined up the two sides by the potentials at their atoms. The insulator's edges are medians over 6 cells of the glass alone, which PET-MAD quenched and r²SCAN relaxed. They are from PBE0 with 1/ε∞ of exact exchange, in one snapshot of PET-MAD's zero-point and 300 K vibrations. The channel's edges are HSE06's at r²SCAN's lattice, with the valence edge raised as spin–orbit coupling raises r²SCAN's. The code is our DFT code, but for the channel's lattice and spin–orbit shift and the glass's ε∞, which are VASP's.", "check_against_measurements": {"summary": "This method failed its check, against internal photoemission from one group on 12 channels and photoemission from seven groups on silicon. Between channels, a change in the insulator's conduction edge over the channel's valence edge was 0.68 eV off (root mean square), where 0.5 was allowed and predicting no change gives 0.70. A change of insulator was 0.69 eV off for electrons, against 0.64, and 0.87 for holes, against 0.92. Without silica, both were about twice as far off as predicting no change. Against internal photoemission, the conduction edges of insulators other than silica lay 0.5 eV too low on silicon, on average, and 0.5 eV too high on germanium. Barriers for holes were 0.7 eV too high on average, and Al₂O₃'s and HfO₂'s on silicon 0.9 to 2.3 eV too high. Nine of the alloy channels weren't compared, SiGe among them. The channel's gap, which the barrier for electrons subtracts, is unchecked, as are the density, the permittivity and the bonds.", "properties": {}}, "known_limit": "Where our DFT code holds a lanthanide's 4f shell in the core, it uses pslibrary's PAW files with an added f projector. That projector was set by agreement with VASP, so a repeat in VASP isn't wholly independent.", "caveats": ["The potential feels no long-range field, and it sets where the ions near the interface end up, and so the interface's dipole. Melting eight pairs again in r²SCAN moved their mean barriers by up to 0.7 eV, and the standard errors leave that out.", "A stack has a gap if r²SCAN gives it over 0.3 eV at its one k-point. The others are averaged in, and the mean is unsound if they are the majority.", "The learned potential treated Nd as La. DFT has Nd with its 4f shell in the core, so the edges leave out any 4f levels.", "By our own rule, a cell is partly crystallised if its cations' strongest Bragg peak is over half a perfect crystal's. Glassy ones have 0.15 to 0.4 of it, and some lie between.", "The hybrid's gaps of these glasses can miss those of real films by about 2 eV either way. Silica's is 9.9 eV against a measured 8.9 (Afanas'ev and Stesmans, 2000)."], "this_stack": {"electron_barrier_ev": null, "hole_barrier_ev": null, "r2scan_gap_at_one_k_point_ev": 0.205}, "mean_of_all_stacks": {"electron_barrier_ev": null, "hole_barrier_ev": null, "percent_with_a_gap": 30.0}, "partly_crystallised": false, "strongest_bragg_peak_of_the_cations": 0.225, "mean_atom_of_the_channel_faces": {"bonds_to_insulator_anions": 1.812, "bonds_to_insulator_cations": 0.0, "bonds_along_the_face": 0.125, "share_with_under_four_bonds": 0.125}, "largest_force_left_ev_angstrom": 0.668, "quench_ps": 13.8, "structure_from_learned_potential": {"lattice_angstrom": [[11.361, 0.0, 0.0], [0.0, 11.361, 0.0], [0.0, 0.0, 34.332]], "sites_fractional": [["Ge", 0.9985, 0.9869, 0.4132], ["Ge", 0.289, 0.2855, 0.4175], ["Ge", 0.0095, 0.5028, 0.4077], ["Ge", 0.2004, 0.7066, 0.4206], ["Ge", 0.5333, 0.9864, 0.4232], ["Ge", 0.7884, 0.3061, 0.4182], ["Ge", 0.4524, 0.4412, 0.4066], ["Ge", 0.7974, 0.7594, 0.4185], ["Ge", 0.1409, 0.3692, 0.3715], ["Ge", 0.3868, 0.1207, 0.38], ["Ge", 0.1323, 0.8676, 0.3728], ["Ge", 0.3657, 0.6209, 0.376], ["Ge", 0.628, 0.371, 0.3713], ["Ge", 0.8777, 0.1334, 0.3752], ["Ge", 0.6416, 0.8647, 0.3761], ["Ge", 0.8811, 0.6265, 0.3685], ["Ge", 0.0035, 0.2512, 0.332], ["Ge", 0.2573, 0.0026, 0.3343], ["Ge", 0.0036, 0.7543, 0.3296], ["Ge", 0.2504, 0.5034, 0.3299], ["Ge", 0.5017, 0.2408, 0.332], ["Ge", 0.7514, 0.0024, 0.3332], ["Ge", 0.5002, 0.7495, 0.335], ["Ge", 0.7485, 0.5021, 0.3307], ["Ge", 0.125, 0.125, 0.2895], ["Ge", 0.375, 0.375, 0.2895], ["Ge", 0.125, 0.625, 0.2895], ["Ge", 0.375, 0.875, 0.2895], ["Ge", 0.625, 0.125, 0.2895], ["Ge", 0.875, 0.375, 0.2895], ["Ge", 0.625, 0.625, 0.2895], ["Ge", 0.875, 0.875, 0.2895], ["Ge", 0.0, 0.0, 0.2482], ["Ge", 0.25, 0.25, 0.2482], ["Ge", 0.0, 0.5, 0.2482], ["Ge", 0.25, 0.75, 0.2482], ["Ge", 0.5, 0.0, 0.2482], ["Ge", 0.75, 0.25, 0.2482], ["Ge", 0.5, 0.5, 0.2482], ["Ge", 0.75, 0.75, 0.2482], ["Ge", 0.125, 0.375, 0.2068], ["Ge", 0.375, 0.125, 0.2068], ["Ge", 0.125, 0.875, 0.2068], ["Ge", 0.375, 0.625, 0.2068], ["Ge", 0.625, 0.375, 0.2068], ["Ge", 0.875, 0.125, 0.2068], ["Ge", 0.625, 0.875, 0.2068], ["Ge", 0.875, 0.625, 0.2068], ["Ge", 0.0, 0.25, 0.1655], ["Ge", 0.25, 0.0, 0.1655], ["Ge", 0.0, 0.75, 0.1655], ["Ge", 0.25, 0.5, 0.1655], ["Ge", 0.5, 0.25, 0.1655], ["Ge", 0.75, 0.0, 0.1655], ["Ge", 0.5, 0.75, 0.1655], ["Ge", 0.75, 0.5, 0.1655], ["Ge", 0.125, 0.125, 0.1241], ["Ge", 0.375, 0.375, 0.1241], ["Ge", 0.125, 0.625, 0.1241], ["Ge", 0.375, 0.875, 0.1241], ["Ge", 0.625, 0.125, 0.1241], ["Ge", 0.875, 0.375, 0.1241], ["Ge", 0.625, 0.625, 0.1241], ["Ge", 0.875, 0.875, 0.1241], ["Ge", 0.0049, 0.9934, 0.0803], ["Ge", 0.2461, 0.2571, 0.0825], ["Ge", 0.0011, 0.4979, 0.0803], ["Ge", 0.2551, 0.7484, 0.0824], ["Ge", 0.502, 0.9962, 0.0827], ["Ge", 0.7558, 0.2481, 0.0814], ["Ge", 0.5022, 0.4949, 0.0817], ["Ge", 0.7526, 0.7489, 0.0815], ["Ge", 0.1227, 0.3719, 0.0366], ["Ge", 0.3836, 0.1372, 0.0459], ["Ge", 0.1457, 0.8771, 0.0387], ["Ge", 0.3702, 0.6134, 0.0411], ["Ge", 0.63, 0.3721, 0.0394], ["Ge", 0.8844, 0.1259, 0.0389], ["Ge", 0.6194, 0.8662, 0.0398], ["Ge", 0.8872, 0.6345, 0.0385], ["Ge", 0.0278, 0.2221, 0.993], ["Ge", 0.2562, 0.039, 0.0016], ["Ge", 0.05, 0.727, 0.9961], ["Ge", 0.236, 0.511, 0.9951], ["Ge", 0.5178, 0.2288, 0.9992], ["Ge", 0.7334, 0.0143, 0.0033], ["Ge", 0.5031, 0.7203, 0.9979], ["Ge", 0.738, 0.5209, 0.001], ["O", 0.2322, 0.7823, 0.4649], ["O", 0.516, 0.476, 0.4514], ["O", 0.0362, 0.7894, 0.5575], ["N", 0.4945, 0.7794, 0.7951], ["O", 0.7385, 0.2795, 0.4678], ["N", 0.0832, 0.6115, 0.4386], ["Hf", 0.4371, 0.9434, 0.8085], ["O", 0.4406, 0.754, 0.9524], ["O", 0.4732, 0.2692, 0.9521], ["O", 0.6506, 0.1009, 0.9015], ["O", 0.782, 0.487, 0.9525], ["Nd", 0.2986, 0.6384, 0.9109], ["O", 0.1799, 0.9576, 0.524], ["O", 0.8036, 0.791, 0.8071], ["O", 0.8081, 0.6166, 0.5498], ["O", 0.8042, 0.9083, 0.517], ["O", 0.3993, 0.2699, 0.6316], ["O", 0.6032, 0.515, 0.8072], ["O", 0.8696, 0.1218, 0.5417], ["Nd", 0.2412, 0.5729, 0.7384], ["O", 0.4859, 0.8709, 0.4533], ["Nd", 0.0371, 0.8347, 0.4922], ["O", 0.888, 0.6515, 0.8936], ["O", 0.058, 0.6124, 0.8092], ["N", 0.4287, 0.5396, 0.6009], ["N", 0.1088, 0.9371, 0.665], ["O", 0.9612, 0.2724, 0.9482], ["N", 0.518, 0.1566, 0.6962], ["O", 0.4819, 0.9825, 0.8615], ["Nd", 0.8248, 0.365, 0.8173], ["Hf", 0.0726, 0.7484, 0.6753], ["O", 0.1858, 0.7731, 0.7218], ["Nd", 0.7143, 0.7962, 0.6502], ["O", 0.7733, 0.9644, 0.956], ["Nd", 0.5769, 0.1785, 0.8476], ["Hf", 0.2966, 0.2152, 0.7905], ["O", 0.6278, 0.6276, 0.9814], ["Nd", 0.9119, 0.0191, 0.6798], ["O", 0.29, 0.4892, 0.8044], ["O", 0.399, 0.6523, 0.7022], ["Nd", 0.8007, 0.4758, 0.4949], ["Hf", 0.7597, 0.9996, 0.5693], ["O", 0.1781, 0.7854, 0.8868], ["O", 0.6513, 0.8057, 0.9009], ["Nd", 0.3071, 0.1846, 0.6838], ["O", 0.6492, 0.3549, 0.6663], ["Nd", 0.1621, 0.9711, 0.7463], ["N", 0.0419, 0.0494, 0.4598], ["Nd", 0.929, 0.6834, 0.7564], ["O", 0.3592, 0.9828, 0.7156], ["Nd", 0.9601, 0.2612, 0.582], ["O", 0.3801, 0.335, 0.5219], ["Nd", 0.8267, 0.0724, 0.4769], ["O", 0.7307, 0.985, 0.7233], ["O", 0.9696, 0.0896, 0.7439], ["O", 0.5592, 0.0432, 0.7809], ["Nd", 0.3682, 0.8886, 0.5065], ["O", 0.1872, 0.1072, 0.89], ["O", 0.1947, 0.279, 0.8325], ["O", 0.6962, 0.834, 0.5857], ["O", 0.9879, 0.8137, 0.9581], ["N", 0.1453, 0.1276, 0.9759], ["Nd", 0.0122, 0.5862, 0.5749], ["O", 0.335, 0.9872, 0.9597], ["Hf", 0.0076, 0.2642, 0.7387], ["O", 0.9005, 0.8, 0.6881], ["Nd", 0.6497, 0.5105, 0.5879], ["Nd", 0.9749, 0.4781, 0.9217], ["O", 0.6567, 0.607, 0.6572], ["O", 0.4255, 0.7158, 0.5373], ["O", 0.9712, 0.3976, 0.8606], ["Nd", 0.1925, 0.1505, 0.5], ["Nd", 0.8378, 0.1263, 0.9082], ["O", 0.462, 0.2883, 0.792], ["Nd", 0.1403, 0.9475, 0.9279], ["O", 0.32, 0.4641, 0.9538], ["O", 0.817, 0.2998, 0.7492], ["N", 0.2822, 0.0404, 0.8015], ["O", 0.1454, 0.1906, 0.5647], ["Nd", 0.2808, 0.2806, 0.9093], ["O", 0.4756, 0.5694, 0.8741], ["Nd", 0.5438, 0.2102, 0.51], ["Nd", 0.0736, 0.0957, 0.8378], ["Nd", 0.5784, 0.4204, 0.9173], ["O", 0.9381, 0.406, 0.5398], ["O", 0.839, 0.1519, 0.8321], ["O", 0.1768, 0.48, 0.8856], ["Nd", 0.8167, 0.9915, 0.785], ["O", 0.6044, 0.5366, 0.523], ["Nd", 0.6765, 0.747, 0.5222], ["Hf", 0.3154, 0.6653, 0.5848], ["O", 0.0204, 0.3776, 0.7843], ["Hf", 0.12, 0.4517, 0.8293], ["O", 0.609, 0.0764, 0.5587], ["O", 0.2252, 0.5609, 0.5496], ["Hf", 0.5475, 0.0018, 0.7201], ["N", 0.0475, 0.5826, 0.7074], ["O", 0.2543, 0.4279, 0.6849], ["O", 0.7707, 0.5837, 0.7412], ["Nd", 0.0003, 0.7738, 0.8522], ["O", 0.6419, 0.3203, 0.5758], ["N", 0.1943, 0.2086, 0.7425], ["Nd", 0.2882, 0.3583, 0.5809], ["O", 0.0226, 0.9182, 0.7986], ["O", 0.6117, 0.1053, 0.9861], ["O", 0.5049, 0.4596, 0.7317], ["Hf", 0.4492, 0.4515, 0.8282], ["Nd", 0.6307, 0.71, 0.8422], ["O", 0.7051, 0.3345, 0.8739], ["O", 0.1086, 0.4059, 0.6063], ["Nd", 0.4561, 0.4761, 0.6648], ["Nd", 0.1389, 0.9265, 0.5913], ["O", 0.5476, 0.8674, 0.681], ["Nd", 0.5299, 0.9559, 0.9281], ["O", 0.6203, 0.0766, 0.4535], ["N", 0.9985, 0.315, 0.6828], ["N", 0.8899, 0.8811, 0.4342], ["Nd", 0.346, 0.8234, 0.6704], ["O", 0.7663, 0.6806, 0.4623], ["O", 0.9217, 0.5254, 0.6342], ["N", 0.131, 0.6108, 0.9695], ["O", 0.9723, 0.978, 0.8842], ["N", 0.4476, 0.3252, 0.8715], ["Nd", 0.4092, 0.5328, 0.5037], ["Nd", 0.7929, 0.7523, 0.9424], ["Nd", 0.6048, 0.1932, 0.6264], ["Nd", 0.5709, 0.6438, 0.7449], ["N", 0.8005, 0.0559, 0.6245], ["O", 0.384, 0.0925, 0.4989], ["N", 0.1644, 0.6751, 0.63], ["Nd", 0.8112, 0.4666, 0.6858], ["Hf", 0.088, 0.4595, 0.6623], ["O", 0.3213, 0.8477, 0.5995], ["Nd", 0.6072, 0.2942, 0.7377], ["N", 0.8954, 0.4177, 0.4321]]}, "structure_after_r2scan": {"lattice_angstrom": [[11.361, 0.0, 0.0], [0.0, 11.361, 0.0], [0.0, 0.0, 34.332]], "sites_fractional": [["Ge", 0.9869, 0.9926, 0.4193], ["Ge", 0.2684, 0.2756, 0.4205], ["Ge", 0.002, 0.5079, 0.4127], ["Ge", 0.1921, 0.7133, 0.423], ["Ge", 0.5294, 0.9848, 0.4275], ["Ge", 0.7821, 0.3153, 0.4235], ["Ge", 0.4379, 0.4227, 0.4152], ["Ge", 0.7911, 0.763, 0.424], ["Ge", 0.1343, 0.3722, 0.3718], ["Ge", 0.377, 0.124, 0.3785], ["Ge", 0.1235, 0.8756, 0.3739], ["Ge", 0.3681, 0.6179, 0.3796], ["Ge", 0.6209, 0.3767, 0.3743], ["Ge", 0.8703, 0.138, 0.3767], ["Ge", 0.6375, 0.8667, 0.3761], ["Ge", 0.871, 0.6333, 0.3701], ["Ge", 0.9998, 0.2511, 0.3327], ["Ge", 0.2541, 0.0013, 0.3338], ["Ge", 0.001, 0.7543, 0.3307], ["Ge", 0.2507, 0.5042, 0.3316], ["Ge", 0.501, 0.2425, 0.3329], ["Ge", 0.7513, 0.0024, 0.3336], ["Ge", 0.4987, 0.7474, 0.3355], ["Ge", 0.7465, 0.501, 0.3318], ["Ge", 0.125, 0.125, 0.2895], ["Ge", 0.375, 0.375, 0.2895], ["Ge", 0.125, 0.625, 0.2895], ["Ge", 0.375, 0.875, 0.2895], ["Ge", 0.625, 0.125, 0.2895], ["Ge", 0.875, 0.375, 0.2895], ["Ge", 0.625, 0.625, 0.2895], ["Ge", 0.875, 0.875, 0.2895], ["Ge", 0.0, 0.0, 0.2482], ["Ge", 0.25, 0.25, 0.2482], ["Ge", 0.0, 0.5, 0.2482], ["Ge", 0.25, 0.75, 0.2482], ["Ge", 0.5, 0.0, 0.2482], ["Ge", 0.75, 0.25, 0.2482], ["Ge", 0.5, 0.5, 0.2482], ["Ge", 0.75, 0.75, 0.2482], ["Ge", 0.125, 0.375, 0.2068], ["Ge", 0.375, 0.125, 0.2068], ["Ge", 0.125, 0.875, 0.2068], ["Ge", 0.375, 0.625, 0.2068], ["Ge", 0.625, 0.375, 0.2068], ["Ge", 0.875, 0.125, 0.2068], ["Ge", 0.625, 0.875, 0.2068], ["Ge", 0.875, 0.625, 0.2068], ["Ge", 0.0, 0.25, 0.1655], ["Ge", 0.25, 0.0, 0.1655], ["Ge", 0.0, 0.75, 0.1655], ["Ge", 0.25, 0.5, 0.1655], ["Ge", 0.5, 0.25, 0.1655], ["Ge", 0.75, 0.0, 0.1655], ["Ge", 0.5, 0.75, 0.1655], ["Ge", 0.75, 0.5, 0.1655], ["Ge", 0.125, 0.125, 0.1241], ["Ge", 0.375, 0.375, 0.1241], ["Ge", 0.125, 0.625, 0.1241], ["Ge", 0.375, 0.875, 0.1241], ["Ge", 0.625, 0.125, 0.1241], ["Ge", 0.875, 0.375, 0.1241], ["Ge", 0.625, 0.625, 0.1241], ["Ge", 0.875, 0.875, 0.1241], ["Ge", 0.001, 0.9952, 0.0801], ["Ge", 0.2463, 0.2566, 0.082], ["Ge", 0.999, 0.4989, 0.0809], ["Ge", 0.2542, 0.748, 0.0827], ["Ge", 0.4982, 0.0009, 0.0829], ["Ge", 0.7539, 0.2486, 0.0806], ["Ge", 0.5003, 0.4952, 0.0816], ["Ge", 0.7483, 0.7519, 0.0812], ["Ge", 0.1171, 0.3697, 0.0371], ["Ge", 0.3812, 0.1374, 0.0434], ["Ge", 0.1406, 0.8758, 0.0397], ["Ge", 0.3644, 0.6103, 0.0409], ["Ge", 0.627, 0.373, 0.0381], ["Ge", 0.8766, 0.1227, 0.0368], ["Ge", 0.6098, 0.8695, 0.0398], ["Ge", 0.8828, 0.6341, 0.0392], ["Ge", 0.0229, 0.2203, 0.9922], ["Ge", 0.2515, 0.0314, 0.0015], ["Ge", 0.0389, 0.7316, 0.9967], ["Ge", 0.2226, 0.5124, 0.9951], ["Ge", 0.5164, 0.2319, 0.9962], ["Ge", 0.7208, 0.0112, 0.0005], ["Ge", 0.4961, 0.7201, 0.9985], ["Ge", 0.7344, 0.5248, 0.0002], ["O", 0.2204, 0.7981, 0.4655], ["O", 0.4919, 0.4279, 0.4627], ["O", 0.0178, 0.7896, 0.5567], ["N", 0.4797, 0.7742, 0.7941], ["O", 0.732, 0.2839, 0.472], ["N", 0.0756, 0.6206, 0.4415], ["Hf", 0.4075, 0.9335, 0.81], ["O", 0.4346, 0.7423, 0.9522], ["O", 0.4733, 0.2827, 0.9502], ["O", 0.6465, 0.0524, 0.8882], ["O", 0.7746, 0.5033, 0.9506], ["Nd", 0.2881, 0.6352, 0.9098], ["O", 0.1703, 0.9614, 0.5291], ["O", 0.797, 0.7926, 0.8101], ["O", 0.7985, 0.6331, 0.5518], ["O", 0.755, 0.927, 0.5188], ["O", 0.3857, 0.2864, 0.6351], ["O", 0.6163, 0.4812, 0.8195], ["O", 0.848, 0.128, 0.5469], ["Nd", 0.2318, 0.5826, 0.7392], ["O", 0.4889, 0.8711, 0.459], ["Nd", 0.0342, 0.8438, 0.4955], ["O", 0.8947, 0.657, 0.8948], ["O", 0.047, 0.6221, 0.8091], ["N", 0.4178, 0.547, 0.603], ["N", 0.0841, 0.9456, 0.6665], ["O", 0.9615, 0.2787, 0.9483], ["N", 0.5121, 0.1697, 0.7017], ["O", 0.4401, 0.9756, 0.8635], ["Nd", 0.8034, 0.3558, 0.8211], ["Hf", 0.0481, 0.7596, 0.6766], ["O", 0.1666, 0.7829, 0.7228], ["Nd", 0.6862, 0.8188, 0.6521], ["O", 0.7466, 0.9504, 0.9538], ["Nd", 0.5411, 0.1642, 0.847], ["Hf", 0.272, 0.2237, 0.7909], ["O", 0.6336, 0.6443, 0.9853], ["Nd", 0.8858, 0.0244, 0.6811], ["O", 0.2669, 0.4772, 0.801], ["O", 0.3741, 0.6598, 0.6988], ["Nd", 0.7839, 0.4851, 0.5006], ["Hf", 0.7235, 0.0182, 0.5729], ["O", 0.1713, 0.7865, 0.8886], ["O", 0.635, 0.7796, 0.8977], ["Nd", 0.308, 0.1931, 0.6893], ["O", 0.6256, 0.3826, 0.6736], ["Nd", 0.139, 0.9847, 0.745], ["N", 0.0241, 0.0574, 0.4656], ["Nd", 0.9149, 0.686, 0.7605], ["O", 0.3414, 0.9985, 0.7163], ["Nd", 0.9229, 0.2851, 0.5846], ["O", 0.3636, 0.3292, 0.5312], ["Nd", 0.8117, 0.0808, 0.4831], ["O", 0.7145, 0.9857, 0.7278], ["O", 0.9491, 0.0898, 0.7433], ["O", 0.5325, 0.0377, 0.7865], ["Nd", 0.352, 0.8917, 0.5075], ["O", 0.1758, 0.1124, 0.893], ["O", 0.1641, 0.2787, 0.8335], ["O", 0.6627, 0.8483, 0.5875], ["O", 0.9738, 0.8218, 0.9608], ["N", 0.1357, 0.1176, 0.9778], ["Nd", 0.997, 0.5943, 0.5779], ["O", 0.3248, 0.9729, 0.9599], ["Hf", 0.9784, 0.2679, 0.7414], ["O", 0.8725, 0.8132, 0.6838], ["Nd", 0.6722, 0.529, 0.5967], ["Nd", 0.9702, 0.4842, 0.9218], ["O", 0.6347, 0.6271, 0.6631], ["O", 0.4127, 0.7231, 0.5392], ["O", 0.9491, 0.4147, 0.8614], ["Nd", 0.1761, 0.152, 0.5074], ["Nd", 0.817, 0.121, 0.9016], ["O", 0.4448, 0.2844, 0.7899], ["Nd", 0.1287, 0.9497, 0.928], ["O", 0.2968, 0.4608, 0.9528], ["O", 0.7883, 0.2929, 0.7564], ["N", 0.2602, 0.0474, 0.8012], ["O", 0.1212, 0.2141, 0.5669], ["Nd", 0.2569, 0.294, 0.9047], ["O", 0.4497, 0.5667, 0.8701], ["Nd", 0.5156, 0.2145, 0.5071], ["Nd", 0.0675, 0.0896, 0.8394], ["Nd", 0.5652, 0.417, 0.9083], ["O", 0.9272, 0.4254, 0.5406], ["O", 0.8561, 0.1483, 0.8331], ["O", 0.1624, 0.4819, 0.8849], ["Nd", 0.8139, 0.9916, 0.7875], ["O", 0.6014, 0.5348, 0.5302], ["Nd", 0.6566, 0.7539, 0.5269], ["Hf", 0.3073, 0.6733, 0.5875], ["O", 0.9921, 0.3893, 0.7844], ["Hf", 0.0962, 0.4562, 0.8281], ["O", 0.5831, 0.1145, 0.5624], ["O", 0.2162, 0.5607, 0.5544], ["Hf", 0.5355, 0.0121, 0.7259], ["N", 0.0199, 0.5926, 0.7067], ["O", 0.2358, 0.4364, 0.6885], ["O", 0.7468, 0.6002, 0.7445], ["Nd", 0.9953, 0.7787, 0.8529], ["O", 0.699, 0.3385, 0.5888], ["N", 0.1696, 0.2167, 0.7434], ["Nd", 0.259, 0.3644, 0.5873], ["O", 0.0098, 0.919, 0.7974], ["O", 0.6088, 0.1104, 0.981], ["O", 0.4748, 0.4915, 0.7426], ["Hf", 0.4369, 0.4506, 0.8226], ["Nd", 0.6253, 0.6988, 0.837], ["O", 0.6903, 0.291, 0.8778], ["O", 0.0782, 0.4207, 0.6118], ["Nd", 0.4399, 0.4868, 0.6666], ["Nd", 0.1248, 0.9102, 0.5964], ["O", 0.5284, 0.8624, 0.6916], ["Nd", 0.5233, 0.9322, 0.9232], ["O", 0.6099, 0.0886, 0.454], ["N", 0.961, 0.3307, 0.6876], ["N", 0.8831, 0.8828, 0.4403], ["Nd", 0.3231, 0.8375, 0.6743], ["O", 0.7479, 0.6813, 0.465], ["O", 0.8711, 0.5353, 0.6298], ["N", 0.119, 0.6142, 0.9704], ["O", 0.9646, 0.9717, 0.8852], ["N", 0.4252, 0.3254, 0.8672], ["Nd", 0.41, 0.5225, 0.5171], ["Nd", 0.7834, 0.7451, 0.9397], ["Nd", 0.5959, 0.2187, 0.6313], ["Nd", 0.5523, 0.6779, 0.7356], ["N", 0.7534, 0.0625, 0.6302], ["O", 0.3668, 0.0916, 0.4972], ["N", 0.1393, 0.702, 0.6296], ["Nd", 0.7951, 0.4931, 0.6887], ["Hf", 0.0701, 0.4589, 0.6684], ["O", 0.3166, 0.8532, 0.6055], ["Nd", 0.5903, 0.3233, 0.7397], ["N", 0.8872, 0.4272, 0.4375]]}, "definitions": "The barrier for holes is the channel's valence edge less the insulator's, and that for electrons is the insulator's conduction edge less the channel's. By our own rule, the glass's valence edge passes over one filled level for every 20 anions, which in oxides usually puts it 0.2 to 0.7 eV under the highest, and with nitrogen can put it further. Its conduction edge passes over up to as many empty levels that are spread over fewer than ten atoms.", "notes_on_the_results": {"why_null": "Most of this design's stacks have no gap, so charge can cross their interfaces and pin the line-up. The mean barriers are left null, as are those of each stack with no gap."}, "run_times": ["r²SCAN and HSE06 on the channel's crystal in our DFT code (8 atoms): 44 s on 16 vCPUs (Intel Xeon).", "melt, quench and vibrations of the glass with PET-MAD, 6 runs (98 atoms): 1,474 to 2,121 s each on 4 vCPUs (AMD EPYC).", "r²SCAN relaxation of the glass in our DFT code, 6 runs (98 atoms): 288 to 1,120 s each on 16 vCPUs (AMD EPYC, Intel Xeon).", "levels of the glass in our DFT code, once with HSE06 and twice with dielectric-dependent PBE0, 6 runs (98 atoms): 275 to 828 s each on 16 vCPUs (AMD EPYC, Intel Xeon).", "melt and quench of the insulator on the channel with PET-MAD, 10 runs (223 atoms): 652 to 1,247 s each on 16 vCPUs (AMD EPYC, Intel Xeon).", "r²SCAN relaxation of the stack in our DFT code, 10 runs (223 atoms): 467 to 997 s each on 16 vCPUs (AMD EPYC, Intel Xeon)."]}